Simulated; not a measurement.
{"formula": "Sr6NiPd", "space_group": "P-31c", "property": "orbital make-up of the electronic states", "method": {"name": "r²SCAN, with Löwdin's projections of the states", "program": "our DFT code", "known_error": "In our tests on 61 crystals, our DFT code and VASP agreed within 0.05 eV on a centre and 1 point on a share nine times in ten, but another choice of orbitals often changes a share by 10 to 60% of itself, and typically moves a centre by 0.1 eV, or by 0.3 for an early metal's d and 0.7 for a metal's p."}, "notes": ["Our DFT code projects the states on free atoms' orbitals, made orthogonal by Löwdin's method, and our own script averages over energy, so counts and shares are approximate."], "caution": "Some of these results are doubtful; see the notes after them.", "structure": {"cell": {"a": 7.391, "c": 14.328}, "sites": [["Sr", "12i", 0.0089, 0.3301, 0.123], ["Ni", "2b", 0, 0, 0], ["Pd", "2c", "1/3", "2/3", 0.25]], "relaxed_in": "r²SCAN", "starting_structure": "a calculated one from the Alexandria database"}, "values": {"filled_shells": null, "shares_at_the_fermi_level_percent": null}, "ground_state": {"method": "r²SCAN", "program": "our DFT code", "energy_above_hull_meV_per_atom": 47, "magnetic_order": "ferromagnetic", "kind_of_order_is_decided_in_this_method": false}, "notes_on_the_results": {"notes": ["A run for this analysis departs from the ground state's: a moment differs by 0.18 μB. So one of the two isn't converged, or they are in different states. For that reason its figures, which follow, don't count as the crystal's values. Filled states per atom, of the shells that this analysis covers, with their centre, and in brackets their mean energies around the 10% and the 90% mark: Ni 3d, 9.2 electrons at −1.33 eV (−1.42 to −1.18); Pd 4d, 9.8 electrons at −2.94 eV (−2.98 to −2.85). Energies are from the Fermi level, and states are counted down to −12 eV. A shell may have gaps between its marks, and a little weight in a distant band can pull either one far out.", "A run for this analysis departs from the ground state's: a moment differs by 0.18 μB. So one of the two isn't converged, or they are in different states. For that reason its figures, which follow, don't count as the crystal's values. States at the Fermi level, per eV and per atom of each element: Sr 4d 0.532, Ni 3d 0.117 and Pd 4d 0.048. So the states there are 70% Sr 4d, 3% Ni 3d, 1% Pd 4d and 26% in other orbitals. The d shell of Sr is wide enough to take in part of its neighbours' states, so its share can be too high. All the states, of both spins, per eV and atom: 0.570 at the Fermi level. Below it they average 0.604 over 0.3 eV and 1.375 over 1.5 eV, and above it 0.664 and 1.099. Within 1.5 eV of the Fermi level, and averaged over about 0.1 eV, that density is highest (5.75) at −1.35 eV, and stays above half of that from −1.48 to −1.23 eV. It is lowest (0.38) at −0.55 eV.", "The remaining notes are on the crystal's structure and ground state.", "The magnetic order is undecided, since the lowest states are too close to rank with confidence. DFT often gives a metal weak moments that the real one lacks, so this one's may not be real."]}, "run_times": {"this_property": ["Our DFT code, r²SCAN single point with density of states, 8 runs (16 atoms, 500-point k-mesh for the density of states, spin-polarised): from 2.6 min (108 k-points) to 13 min (324 k-points) on 16 vCPUs (AMD EPYC), summing to 66 min.", "Of these, the runs added for the analysis of the shells (methods run: r²SCAN) used 7.9 vCPU-hours.", "Of these, the runs added for the analysis of the Fermi level (methods run: r²SCAN) used 9.7 vCPU-hours.", "A calculation may also rest on runs that weren't added for it."]}}